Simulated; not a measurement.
{"formula": "ScIr2Zn", "space_group": "P4/mmm", "property": "optical response and colour of a metal", "method": {"name": "r²SCAN", "program": "dft", "known_error": "In our tests on 21 metals, its reflectance near 633 nm missed the measured one by 4 percentage points in the median, but by 19 to 28 in copper, TiN and AuAl₂, and in an earlier test by 38 in VN."}, "notes": ["The spectrum is that of independent particles, without local fields or spin–orbit coupling. The free electrons' damping isn't calculated, but taken as 0.1 eV. The transitions between bands are smeared by 0.1 eV, and their lifetimes, which would smooth peaks and dips, are left out.", "A reflectance is a flat surface's at normal incidence, and the colour is that of its mirror reflection in daylight. They and ε are means over polarisations. The film is free-standing and has that mean ε, and the sunlight is AM1.5G. The sphere is far smaller than the wavelength, and a value for a range is a mean over photon energy. The dip is the lowest clear local minimum from 390 to 750 nm, and its place is only rough.", "The lowest plasmon is taken as the first energy at which ε₁ rises through zero with an ε₂ under 2, or under 5 if that zero is sharp. The strongest peak of energy loss can lie far higher. Over 8 eV ε₁ often grazes zero, so the plasmon can be many eV wide, and another zero could have counted. Its energy hasn't been tested against measurement."], "structure": {"cell": {"a": 3.143, "c": 6.08}, "sites": [["Sc", "1a", 0, 0, 0], ["Ir", "2h", 0.5, 0.5, 0.2663], ["Zn", "1b", 0, 0, 0.5]], "relaxed_in": "r²SCAN", "starting_structure": "a calculated one from the Alexandria database"}, "values": {"unscreened_plasma_energy_of_free_electrons_eV": 6.22, "least_unscreened_plasma_energy_over_polarisations_eV": 5.94, "polarisation_of_plasmon_and_onset": "along c", "lowest_plasmon_eV": 13.42, "interband_onset_eV": null, "reflectance_percent": {"450 nm": 47, "550 nm": 53, "633 nm": 55, "650 nm": 54}, "permittivity_at_633_nm": {"ε1": 3.2, "ε2": 25}, "dip_in_reflectance": {"wavelength_nm": 400, "reflectance_percent": 39}, "interband_ε2": {"0.5 eV": 20, "0.75 eV": 9.7, "1 eV": 9.4, "1.25 eV": 12, "1.5 eV": 14, "2 eV": 24, "3 eV": 10, "5 eV": 13}, "colour_CIELAB": {"L*": 78, "a*": -1, "b*": 6, "C*": 6}, "sunlight_absorbed_by_an_opaque_piece_percent": 43, "daylight_through_a_10_nm_film_percent": 23, "width_of_hyperbolic_range_eV": 0.0, "absorption_of_a_small_sphere_in_water_um2_per_um3": {"400 to 700 nm": 16, "700 to 1350 nm": 7.4}, "mean_interband_ε2_from_800_to_2500_nm": 12}, "ground_state": {"method": "r²SCAN", "program": "dft", "energy_above_hull_meV_per_atom": 25, "magnetic_order": "none"}, "notes_on_the_results": {"notes": ["The free electrons' plasma energy is 6.22 eV (5.9 across c and 6.7 along c). The plasmon is given for light polarised along c, where the crystal conducts best. That polarisation's ε₁ first rises through zero at 1.63 eV, but with an ε₂ of 15 that is too damped to count as a plasmon. The lowest zero that is sharp, or has little loss, is the plasmon at 13.42 eV.", "Up to 8 eV, the mean ε₂ of the transitions between bands has local peaks of 24 at 2.0 eV and 16 at 4.6 eV. For light polarised along c, the ε₂ of the transitions between bands is already over 1 at 0.3 eV, the lowest energy that is looked at, so no onset is given. A clear window, in which it stays under 1 just above the plasmon, is looked for only where the plasmon lies under 5 eV.", "At 633 nm, depending on the polarisation, it reflects 57% across c and 51% along c, a contrast of 6 points.", "Between 0.5 and 5 eV, a small sphere of it in water absorbs with its most prominent peak at 2.92 eV, where its cross-section for each volume is 25 μm² per μm³ and ε is −0.06 + 12i for the polarisation that absorbs most. By 5 eV that cross-section has risen further, to 41. The sphere's plasmon needs ε₁ near −3.5 and a small ε₂.", "From 1.27 eV to 1.63 eV, ε₁ is negative for one polarisation and positive for another, and that is the widest of several such stretches. But to count as hyperbolic it has to be larger in size than ε₂ in both, and no such range is 0.05 eV wide. Within that stretch it comes nearest at 1.43 eV, where ε is 4.9 + 15i across c and −4.9 + 15i along c."]}, "run_times": {"this_property": ["r²SCAN single point with independent-particle optics (4 atoms, 968 k-points, 484-point k-mesh for the optics, 64 bands, k·p interpolation between the k-points): 35 s on 4 vCPUs (AMD EPYC)."]}}